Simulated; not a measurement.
{"formula": "RbK2RhH6", "space_group": "Fm-3m", "property": "orbital make-up of the electronic states", "method": {"name": "r²SCAN, with Löwdin's projections of the states", "program": "our DFT code", "known_error": "In our tests on 61 crystals, our DFT code and VASP agreed within 0.05 eV on a centre and 1 point on a share nine times in ten, but another choice of orbitals often changes a share by 10 to 60% of itself, and typically moves a centre by 0.1 eV, or by 0.3 for an early metal's d and 0.7 for a metal's p."}, "notes": ["Our DFT code projects the states on free atoms' orbitals, made orthogonal by Löwdin's method, and our own script averages over energy, so counts and shares are approximate.", "A shell's centre is the mean energy of the middle 80% of its filled states, over all its element's atoms, and its marks are the means around their 10% and 90% points. Its count includes its share of the bonds, so a formally empty shell has one too.", "Energies are from the valence-band top, and states are counted down to −12 eV, or −17 for Rb 4p and K 3p. A shell may have gaps between its marks, so its centre is a mean and needn't be a level. Weight in a distant band can pull a mark far out, and the centre too.", "The shares of the highest filled and the lowest empty state are means over any states that are degenerate with them. Those within 0.3 eV can differ, since a flatter band nearby can outweigh that state.", "These states are calculated without spin–orbit coupling, which would split Rb 4p.", "The remaining notes are on the crystal's structure and ground state.", "The gap in r²SCAN is typically 20 to 30% too narrow, by our tests."], "caution": "Some of these results are doubtful; see the notes after them.", "values": {"filled_shells": {"Rb 4p": {"electrons_per_atom": 6.0, "centre_eV": -10.74, "lower_mark_eV": -10.8, "upper_mark_eV": -10.7}, "K 3p": {"electrons_per_atom": 6.0, "centre_eV": -13.21, "lower_mark_eV": -13.3, "upper_mark_eV": -13.1}, "Rh 4d": {"electrons_per_atom": 8.3, "centre_eV": -0.86, "lower_mark_eV": -3.4, "upper_mark_eV": 0.0}, "H 1s": {"electrons_per_atom": 1.3, "centre_eV": -1.86, "lower_mark_eV": -4.1, "upper_mark_eV": -0.8}}, "shares_within_0.3_eV_of_the_valence_band_top_percent": {"Rh 4d": 98, "H 1s": 1, "the rest": 2}, "shares_within_0.3_eV_of_the_conduction_band_bottom_percent": {"H 1s": 26, "Rh 4d": 26, "the rest": 47}, "shares_of_the_highest_filled_state_percent": {"Rh 4d": 99, "the rest": 1}, "shares_of_the_lowest_empty_state_percent": {"Rh 4d": 27, "H 1s": 23, "the rest": 50}}, "structure": {"cell": {"a": 8.511}, "sites": [["Rb", "4a", 0, 0, 0], ["K", "8c", 0.25, 0.25, 0.25], ["Rh", "4b", 0.5, 0.5, 0.5], ["H", "24e", 0.3055, 0, 0]], "relaxed_in": "r²SCAN", "starting_structure": "a calculated one from the Alexandria database"}, "ground_state": {"method": "r²SCAN", "program": "our DFT code", "energy_above_hull_meV_per_atom": 18, "magnetic_order": "none"}, "notes_on_the_results": {"notes": ["The highest energy at which Rb 4p holds most of the states is −10.71 eV, and the next band begins 6.05 eV above that. The highest energy at which K 3p holds most of the states is −13.11 eV, and the next band begins 2.30 eV above that.", "The rest of the states lies in shells that aren't named, such as most elements' outer s, or in no orbital, as between the atoms. At the conduction-band bottom it is so large that the named shells are a poor description. Most metals' empty p shells aren't projected on, so their neighbours' counts and shares take in part of that weight."]}, "run_times": {"this_property": ["Our DFT code, r²SCAN single point with density of states (10 atoms, 5×5×5 k-mesh, 11×11×11 k-mesh for the density of states): 5 s on 16 vCPUs (Intel Xeon)."]}}